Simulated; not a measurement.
{"formula": "Au3InSb", "space_group": "Cmcm", "property": "electric field gradients and quadrupole couplings", "method": {"name": "r²SCAN", "program": "dft", "known_error": "These runs use's own PAW data, which differ from the ground state's."}, "notes": ["The gradients are for atoms at rest. Vzz is the tensor's principal value of largest size. A coupling is the size of eQVzz/h, for the isotope's tabulated quadrupole moment Q (Stone, IAEA, INDC(NDS)-0833, 2021). A site's number counts its element's sites in the structure's order.", "Spin–orbit coupling is left out, which can move the gradients at and beside Au, In and Sb. In our tests it moved some heavy elements' by next to nothing, and Bi's in Bi₂Se₃ by over half."], "caution": "Some of these results are doubtful; see the notes after them.", "structure": {"cell": {"a": 4.26, "b": 15.475, "c": 7.203}, "sites": [["Au", "4c", 0, 0.0467, 0.25], ["Au", "8f", 0, 0.3478, 0.5607], ["In", "4c", 0, 0.2378, 0.25], ["Sb", "4c", 0, 0.4422, 0.25]], "relaxed_in": "r²SCAN", "starting_structure": "a calculated one from the Alexandria database"}, "values": {"sites": {"Au1": {"Vzz_1e21_V_per_m2": 19.1, "asymmetry": 0.4, "Vzz_axis": "along c", "isotope": "197Au", "quadrupole_coupling_size_MHz": 252, "highest_NQR_line_MHz": 129}, "Au2": {"Vzz_1e21_V_per_m2": -28.3, "asymmetry": 0.06, "Vzz_axis": "at 18° to its shortest bond (to Sb)", "isotope": "197Au", "quadrupole_coupling_size_MHz": 374, "highest_NQR_line_MHz": 187}, "In": {"Vzz_1e21_V_per_m2": 1.87, "asymmetry": 0.09, "isotope": "115In", "quadrupole_coupling_size_MHz": 34.9, "highest_NQR_line_MHz": 5.81}, "Sb": {"Vzz_1e21_V_per_m2": 12.3, "asymmetry": 0.83, "isotope": "121Sb", "quadrupole_coupling_size_MHz": 162, "highest_NQR_line_MHz": 44.1}}}, "ground_state": {"method": "r²SCAN", "program": "dft", "energy_above_hull_meV_per_atom": 40, "magnetic_order": "none"}, "notes_on_the_results": {"notes": ["By Löwdin's projections in the DFT code, Au1's d orbitals hold 9.71 electrons, and dxy + dx²−y² − (dxz + dyz)/2 − dz² is −0.14, with z along the axis of Vzz; Au2's d orbitals hold 9.67 electrons, and dxy + dx²−y² − (dxz + dyz)/2 − dz² is +0.08, with z along the axis of Vzz. These counts move charge from anions to cations, so they compare only between sites with like neighbours, and to about 0.03 electron. A positive imbalance makes Vzz more positive, but uneven p orbitals, which aren't counted, often outweigh it.", "The gradient at Au1 and Au2 is less sure than the known error says. Those of linear gold(I) were 11 to 38% too small, and those of square-planar gold(III) up to 1.9 mm/s off, most of all where the measured one is near zero.", "At In and Sb, a coarser mesh of k-points may change the gradient by up to a quarter, or by 0.04 × 10²¹ V/m² where it is small.", "Where the asymmetry is near 1, Vzz's sign and axis say little."]}, "run_times": {"this_property": ["r²SCAN single point with electric field gradients (10 atoms, 1,728 k-points): 36 s on 16 vCPUs (Intel Xeon).", "r²SCAN single point with electric field gradients on a coarser k-mesh as a check (10 atoms, 900 k-points): 3.6 min on 4 vCPUs (Intel Xeon).", "r²SCAN single point (10 atoms, 384 k-points): 82 s on 4 vCPUs (Intel Xeon).", "Together these used 29 vCPU-minutes."]}}